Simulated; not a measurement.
{"formula": "LaIrIn4", "space_group": "Cmcm", "property": "relaxed structure and formation energy", "method": {"name": "r²SCAN", "program": "dft", "known_error": "On alloys and other crystals with few anions or none in our tests, it missed measured formation enthalpies by 0.05 eV per atom and volumes by 1.5% on average. Its competing phases and elements may have used any of our builds. Put on one zero, their energies agreed within 0.13 meV per atom in nine of ten, but about one magnetic run in fifty ended in another state."}, "notes": ["A learned potential took the relaxation's first steps, and DFT finished it. No distortion of lower symmetry was looked for, except any that an order of spins or orbitals brings, so the crystal may be unstable against one.", "The values with spin–orbit coupling rest on a further run, with no atom moved. All the others leave it out.", "The hull is built from a list of measured and predicted phases of these elements, in the same method. Most of those were relaxed by a learned potential and then loosely by DFT, which in a few left the potential's cell as it was.", "In our tests the cohesive energies of 22 transition metals missed by 0.4 eV per atom on average, and a compound carries its elements' errors in proportion.", "The states at the Fermi level are averaged over about 0.1 eV.", "A label such as In1 counts that element's sites, in the structure's order.", "The formation energy is relative to double hcp La, fcc Ir and tetragonal In.", "Our list of phases has no other structure of this formula, so none was compared."], "structure": {"cell": {"a": 4.538, "b": 17.007, "c": 7.426}, "sites": [["La", "4c", 0, 0.3747, 0.25], ["Ir", "4c", 0, 0.7264, 0.25], ["In", "4a", 0, 0, 0], ["In", "4c", 0, 0.5701, 0.25], ["In", "8f", 0, 0.1856, 0.0507]], "relaxed_in": "r²SCAN", "before_relaxation": {"source": "a calculated one from the Alexandria database", "space_group": "Cmcm", "cell": {"a": 4.578, "b": 17.073, "c": 7.454}, "sites": [["La", "4c", 0, 0.3736, 0.25], ["Ir", "4c", 0, 0.7263, 0.25], ["In", "4a", 0, 0, 0], ["In", "4c", 0, 0.5689, 0.25], ["In", "8f", 0, 0.1848, 0.05]]}}, "values": {"formation_energy_eV_per_atom": -0.575, "energy_above_hull_meV_per_atom": 0, "cohesive_energy_eV_per_atom": 4.02, "band_gap_eV": 0.0, "states_at_fermi_level_per_eV_per_atom": 0.34, "unenhanced_sommerfeld_coefficient_mJ_per_K2_per_mol_of_atoms": 0.79, "density_g_per_cm3": 9.16, "volume_Å3_per_atom": 23.88, "magnetic_order": "none", "formation_energy_with_spin_orbit_eV_per_atom": -0.573, "band_gap_with_spin_orbit_eV": 0.0, "states_at_fermi_level_with_spin_orbit_per_eV_per_atom": 0.34, "dimensions_of_bonding": 3, "is_polar": false, "nearest_neighbours_Å": {"Ir–In": 2.66, "In–In": 2.96, "La–In": 3.32}, "neighbours": {"La": "13 In at 3.32 to 3.83 Å and 2 Ir at 3.39 Å", "Ir": "7 In (1 at 2.66, 2 at 2.69 and 4 at 2.80 Å) and 2 La at 3.39 Å", "In1": "8 In (4 at 3.16, 2 at 3.18 and 2 at 3.71 Å) and 4 La at 3.62 Å [distorted cuboctahedron]", "In2": "1 Ir at 2.66 Å, 8 In (4 at 3.16 and 4 at 3.35 Å) and 3 La (1 at 3.32 and 2 at 3.83 Å) [distorted cuboctahedron]", "In3": "3 Ir (1 at 2.69 and 2 at 2.80 Å), 6 In at 2.96 to 3.35 Å and 3 La (2 at 3.34 and 1 at 3.54 Å)"}, "lowest_mixture_of_other_formulas": [{"formula": "LaIrIn5", "space_group": "P4/mmm", "share_of_atoms": 0.778, "formation_energy_eV_per_atom": -0.533, "structure_is_from": "the Materials Project"}, {"formula": "LaIrIn2", "space_group": "Cmcm", "share_of_atoms": 0.222, "formation_energy_eV_per_atom": -0.701, "structure_is_from": "the Materials Project"}], "energy_above_that_mixture_meV_per_atom": -4}, "notes_on_the_results": {"notes": ["The relaxed crystal is itself among the listed phases, one from Alexandria.", "No lower state came from starting with parallel or opposed spins."]}, "run_times": {"relaxation_and_ground_state": ["The learned potential PET-MAD, first guess at the structure, which DFT may not use (12 atoms): 11 s on 4 vCPUs (AMD EPYC).", "r²SCAN single point, 3 runs (12 atoms): from 15 s (144 k-points, light settings) to 17 s (192 k-points, light settings) on 4 vCPUs (AMD EPYC), summing to 48 s.", "r²SCAN single point, 9 runs: from 8 s (12 atoms, 144 k-points, spin-polarised, light settings) to 30 s (24 atoms, 96 k-points, spin-polarised, light settings) on 16 vCPUs (AMD EPYC), summing to 2.3 min.", "r²SCAN relaxation (12 atoms, 160 k-points, 5 steps): 12 s on 16 vCPUs (AMD EPYC).", "r²SCAN single point with band energies (12 atoms, 162 k-points, bands at 152 k-points): 19 s on 16 vCPUs (AMD EPYC).", "r²SCAN single point with density of states (12 atoms, 80 k-points, 640-point k-mesh for the density of states): 15 s on 16 vCPUs (Intel Xeon).", "r²SCAN+SOC single point with density of states (12 atoms, 80 k-points, 640-point k-mesh for the density of states): 40 s on 16 vCPUs (AMD EPYC).", "Together these used 64 vCPU-minutes."]}}